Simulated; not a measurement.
{"formula": "Fe4Pd15Ag", "space_group": "P4/mmm", "property": "orbital make-up of the electronic states", "method": {"name": "r²SCAN, with Löwdin's projections of the states", "program": "our DFT code", "known_error": "In our tests on 61 crystals, our DFT code and VASP agreed within 0.05 eV on a centre and 1 point on a share nine times in ten, but another choice of orbitals often changes a share by 10 to 60% of itself, and typically moves a centre by 0.1 eV, or by 0.3 for an early metal's d and 0.7 for a metal's p."}, "notes": ["Our DFT code projects the states on free atoms' orbitals, made orthogonal by Löwdin's method, and our own script averages over energy, so counts and shares are approximate.", "A shell's centre is the mean energy of the middle 80% of its filled states, over all its element's atoms, and its marks are the means around their 10% and 90% points. Its count includes its share of the bonds, so a formally empty shell has one too.", "Energies are from the Fermi level, and states are counted down to −12 eV. A shell may have gaps between its marks, so its centre is a mean and needn't be a level. Weight in a distant band can pull a mark far out, and the centre too.", "Densities of states are of both spins, and are converged to about 5%, except beside narrow peaks and in dips. Those at the Fermi level are averaged over about 0.1 eV, so beside a steep edge they take in its tail.", "The rest of the states lies in shells that aren't named, such as most elements' outer s, or in no orbital, as between the atoms. Most metals' empty p shells aren't projected on, so their neighbours' counts and shares take in part of that weight.", "The remaining notes are on the crystal's structure and ground state.", "r²SCAN puts the magnetic metals Cr, Fe and Co too low in energy beside many of their compounds, so one that has been made can seem unstable, most of all where that element is among its competing phases.", "r²SCAN can give a metal moments that are too large, or that the real one lacks, and can choose the wrong order."], "values": {"filled_shells": {"Fe 3d": {"electrons_per_atom": 6.3, "centre_eV": -4.07, "lower_mark_eV": -5.5, "upper_mark_eV": -1.3}, "Pd 4d": {"electrons_per_atom": 9.3, "centre_eV": -2.84, "lower_mark_eV": -5.0, "upper_mark_eV": -0.9}, "Ag 4d": {"electrons_per_atom": 9.8, "centre_eV": -4.36, "lower_mark_eV": -5.4, "upper_mark_eV": -2.0}}, "states_at_the_fermi_level_per_eV_per_atom": 0.61, "mean_states_per_eV_per_atom_in_ranges_from_the_fermi_level": {"−1.5 to 0 eV": 1.22, "−0.3 to 0 eV": 0.76, "0 to 0.3 eV": 0.55, "0 to 1.5 eV": 0.77}, "shares_at_the_fermi_level_percent": {"Pd 4d": 72, "Fe 3d": 12, "Ag 4d": 1, "the rest": 15}, "states_at_the_fermi_level_per_eV_per_atom_of_its_element": {"Fe 3d": 0.36, "Pd 4d": 0.58, "Ag 4d": 0.1}}, "structure": {"cell": {"a": 3.883, "c": 19.361}, "sites": [["Fe", "2g", 0, 0, 0.2007], ["Fe", "2g", 0, 0, 0.4009], ["Pd", "1c", 0.5, 0.5, 0], ["Pd", "2e", 0, 0.5, 0.5], ["Pd", "2h", 0.5, 0.5, 0.2044], ["Pd", "2h", 0.5, 0.5, 0.4012], ["Pd", "4i", 0, 0.5, 0.1067], ["Pd", "4i", 0, 0.5, 0.3027], ["Ag", "1a", 0, 0, 0]], "relaxed_in": "r²SCAN", "starting_structure": "a calculated one from the Alexandria database"}, "ground_state": {"method": "r²SCAN", "program": "our DFT code", "energy_above_hull_meV_per_atom": 15, "magnetic_order": "ferromagnetic"}, "notes_on_the_results": {"notes": ["Within 1.5 eV of the Fermi level the density of states, per eV and atom and averaged over about 0.1 eV, is highest (2.16) at the lower end of that range. Within 1.5 eV of the Fermi level it is lowest (0.28) at the upper end of that range."]}, "run_times": {"this_property": ["Our DFT code, r²SCAN single point with density of states (20 atoms, 243 k-points, 1,156-point k-mesh for the density of states, spin-polarised): 3.4 min on 16 vCPUs (Intel Xeon)."]}}